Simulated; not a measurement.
{"formula": "VNi", "space_group": "Pmma", "property": "altermagnetism and spin splitting", "method": {"name": "r²SCAN", "program": "dft", "known_error": "Its classing of a given order agreed with a second analysis for all 137 antiferromagnets in our tests, so it is as sure as the calculated order and structure."}, "notes": ["In the calculated order, spins are opposed in all of the V–V pairs at 2.50 Å and in none at 2.64 Å. The real crystal's pattern can be another.", "The remaining notes are on the crystal's structure and ground state.", "r²SCAN can give a metal moments that are too large, or that the real one lacks, and can choose the wrong order."], "structure": {"cell": {"a": 4.173, "b": 2.503, "c": 4.512}, "sites": [["V", "2e", 0.25, 0, 0.1786], ["Ni", "2f", 0.25, 0.5, 0.6635]], "relaxed_in": "r²SCAN", "starting_structure": "a calculated one from the Alexandria database"}, "values": {"is_altermagnet": false, "largest_spin_moment_within_a_sphere_μB": 0.96}, "ground_state": {"method": "r²SCAN", "program": "dft", "energy_above_hull_meV_per_atom": 9, "magnetic_order": "antiferromagnetic"}, "notes_on_the_results": {"notes": ["It isn't an altermagnet, since a translation takes one spin's atoms to the other's, which makes the two spins' bands the same at every k-point. None of the orders that were searched is one.", "The remaining notes are on the crystal's structure and ground state.", "The crystal's relaxation began in space group P2_1/m with 4 atoms in the primitive cell, and ended within 0.03 Å of the higher symmetry of space group Pmma."]}}